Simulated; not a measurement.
{"formula": "Pr2Mn2O3Se2", "space_group": "I4/mmm", "property": "altermagnetism and spin splitting", "method": {"name": "r²SCAN", "program": "our DFT code", "known_error": "Its classing of a given order agreed with a second analysis for all 137 antiferromagnets in our tests, and r²SCAN overstated the largest splitting by 40% in the one metal that we set against photoemission (Yang et al., arXiv:2405.12575)."}, "notes": ["These values belong to the calculated collinear order, which may well not be the real one, and another order would have others.", "In the calculated order, spins are opposed in all of the Mn–Mn pairs at 2.89 Å and in none at 4.09 Å. The real crystal's pattern can be another.", "A mean splitting is over a k-mesh with points where symmetry allows no splitting, which in our tests made it typically 5% too low, and can hide most of a small one.", "The class leaves out the moments of the 4f electrons that are held in the core, and so holds only while those have no order of their own.", "The remaining notes are on the crystal's structure and ground state.", "Pr is calculated as trivalent, with its 4f electrons held in the core, so their moment and levels are left out. Its PAW file is pslibrary's, regenerated with an added f projector that was set by agreement with VASP.", "Pr's filled 4f level can really lie above the anions' bands, and narrow the gap greatly.", "r²SCAN can choose the wrong magnetic order, or give one to a crystal that really has none."], "caution": "The crystal's structure or ground state is in some doubt; see the notes after the results.", "structure": {"cell": {"a": 4.085, "c": 19.135}, "sites": [["Pr", "4e", 0, 0, 0.1874], ["Mn", "4c", 0, 0.5, 0], ["O", "2a", 0, 0, 0], ["O", "4d", 0, 0.5, 0.25], ["Se", "4e", 0, 0, 0.4001]], "relaxed_in": "r²SCAN", "starting_structure": "a calculated one from the Materials Project"}, "values": {"is_altermagnet_without_4f_moments": true, "largest_spin_moment_within_a_sphere_without_4f_moments_μB": 3.9, "wave_type": "d", "mean_splitting_in_the_top_1_eV_of_filled_states_eV": 0.51, "mean_splitting_in_the_bottom_1_eV_of_empty_states_eV": 0.21, "largest_splitting_in_those_filled_states_eV": 1.176, "is_clearly_below_other_sorts_of_order": false, "best_other_order_less_best_altermagnet_meV_per_magnetic_atom": null}, "ground_state": {"method": "r²SCAN", "program": "our DFT code", "energy_above_hull_meV_per_atom": 0, "magnetic_order_without_4f_moments": "antiferromagnetic"}, "repeats": [{"of": "an analysis of altermagnetism", "report": ["Where the record gives no value, any figure that this repeat has for it isn't a value either.", "VASP calculated it again in r²SCAN, from its magnetic order and with no atom moved. The largest moment in an atom's sphere is 3.90 μB, where it was 3.90.", "Spin symmetry: it is an altermagnet, of d-wave type. No translation or inversion takes one spin's atoms to the other's, but a fourfold rotation does. So the two spins' bands are split, with a sign that changes across two surfaces through Γ. VASP made no search of its own for magnetic orders. It recalculated the altermagnet and the ground state's best order that isn't one. Against the altermagnet, that rival lies within 0.5 meV per Mn of it, which is too close to rank. That compares the best order of each sort on the structure and k-points of the search's rougher runs, and so leaves out what each gains by relaxing. The order that alternates from cell to cell across the (001) planes lies within 0.5 meV per Mn of it, which is too close to rank. The ground state's other ways to double the cell weren't repeated.", "Spin splitting (r²SCAN, without spin–orbit coupling): a state in the top 1 eV of the valence bands lies 0.51 eV on average from the same band of the other spin at its k-point, and one in the bottom 1 eV of the conduction bands 0.21 eV. The largest splitting found among those filled states is 1.17 eV, between −1.17 and 0.00 eV from the valence top, at a point near k = (0.48, 0.14, 0). Bands are paired in order of energy, which understates a splitting where they cross. Here k is in the reciprocal axes of the conventional cell.", "The f projector that our DFT code uses for Pr was set by agreement with VASP, so the two codes aren't wholly independent here."]}], "notes_on_the_results": {"notes": ["It is an altermagnet, of d-wave type. No translation or inversion takes one spin's atoms to the other's, but a fourfold rotation does. So the two spins' bands are split, with a sign that changes across two surfaces through Γ. Of the orders that were searched, the best that isn't an altermagnet came out no higher than it. That compares the best order of each sort on the structure and k-points of the search's rougher runs, and so leaves out what each gains by relaxing. The two oppose about the same shares of the near pairs of spins, so a list of orders by those shares may show them as one. An order that alternates from cell to cell is no altermagnet. For each of the 3 distinct ways to double the cell, the one that is most like this order was also run, with no atom moved from this order's own relaxed structure. The lowest of those, which alternates across the (001) planes, lies within 0.5 meV per Mn of it, which is too close to rank.", "The splittings leave out spin–orbit coupling, and are between each band and the same band of the other spin at its k-point. The largest splitting found in the top 1 eV of the filled states is 1.18 eV, between −1.18 and 0.00 eV from the valence top, at a point near k = (0.48, 0.14, 0). Bands are paired in order of energy, which understates a splitting where they cross. Here k is in the reciprocal axes of the conventional cell.", "The remaining notes are on the crystal's structure and ground state.", "Without a U, the gap in r²SCAN of a compound with moments on an open d shell can be several times too narrow."]}, "run_times": {"this_property": ["Our DFT code, r²SCAN single point, 2 runs (spin-polarised): 28 s (9 atoms, 200 k-points) and 35 s (18 atoms, 100 k-points) on 4 vCPUs (AMD EPYC).", "Our DFT code, r²SCAN single point, 2 runs (18 atoms, 100 k-points, spin-polarised): 13 to 29 s each on 16 vCPUs (AMD EPYC).", "Together these used 15 vCPU-minutes."]}}